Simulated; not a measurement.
{"material": "amorphous Zr₇₂Ta₂₁Lu₇ oxide", "nominal_atomic_percent": {"Lu": 2.28, "O": 67.43, "Ta": 6.84, "Zr": 23.45}, "how_its_cells_were_made": "The learned potential PET-MAD-S 1.6 cooled 6 melts of about 100 atoms (starting temperature 3600 to 4200 K) at 86 to 250 K/ps, with its pressure corrected to DFT's, to 45% of their starting temperature, and then to 300 K in a few ps. VASP, in r²SCAN+rVV10 without spin, then relaxed each glass's atoms and volume at 0 K. Springs kept the hot anions from pairing. So fast a quench leaves more disorder than a real glass has, and the composition may really crystallise or unmix.", "cell": "Number 2 of 6. One cell's values scatter about the glass's.", "atoms_in_the_cell": {"Lu": 1, "O": 67, "Ta": 7, "Zr": 24}, "structure": {"method": "A learned potential's quench, last relaxed in r²SCAN+rVV10 by our DFT code.", "cubic_cell_side_angstrom": 10.858, "positions_angstrom": {"Lu": [[7.07, 10.59, 3.63]], "O": [[4.93, 7.38, 8.59], [6.7, 8.86, 7.35], [7.23, 6.13, 7.09], [6.61, 5.01, 9.34], [2.37, 7.13, 10.04], [5.14, 0.46, 7.11], [1.18, 3.12, 6.89], [0.54, 9.46, 9.87], [9.52, 8.99, 0.68], [8.07, 6.85, 3.78], [1.55, 4.1, 9.83], [1.99, 1.58, 8.84], [7.05, 2.79, 7.27], [3.65, 2.98, 3.73], [3.0, 5.19, 6.9], [10.63, 6.63, 10.23], [6.13, 0.93, 1.92], [3.85, 4.99, 9.32], [7.94, 0.22, 0.28], [0.33, 3.45, 3.73], [6.56, 9.13, 2.04], [10.36, 4.64, 1.31], [8.65, 6.08, 9.11], [9.33, 3.71, 9.91], [9.67, 2.15, 5.24], [9.81, 2.05, 1.51], [7.92, 0.22, 5.71], [7.6, 6.91, 0.41], [6.08, 4.06, 4.83], [5.19, 0.28, 9.59], [2.9, 9.79, 8.5], [0.5, 0.48, 3.53], [7.21, 4.05, 0.98], [3.43, 8.39, 3.22], [7.72, 0.27, 8.5], [5.89, 9.19, 4.72], [4.37, 2.6, 0.71], [9.73, 2.79, 7.57], [4.73, 2.82, 8.86], [1.33, 0.53, 6.48], [1.74, 1.53, 0.78], [5.86, 1.34, 4.62], [5.02, 6.44, 4.94], [1.21, 7.68, 7.53], [8.48, 4.32, 5.65], [9.35, 8.32, 6.36], [1.42, 9.67, 1.39], [4.66, 5.2, 0.81], [8.17, 1.75, 3.32], [3.78, 2.81, 6.31], [10.55, 1.26, 9.76], [3.26, 10.12, 5.18], [10.08, 10.64, 7.71], [10.38, 7.27, 2.43], [10.19, 5.39, 7.34], [3.24, 0.68, 3.03], [10.65, 5.89, 4.69], [1.98, 3.92, 1.65], [6.73, 2.35, 10.14], [1.8, 6.6, 1.61], [0.94, 8.85, 4.77], [6.18, 8.92, 9.99], [3.6, 8.19, 6.6], [3.72, 10.13, 0.47], [8.77, 8.62, 8.86], [8.9, 9.35, 3.55], [2.42, 5.36, 4.09]], "Ta": [[4.36, 8.27, 4.8], [3.09, 2.35, 1.96], [10.21, 1.86, 3.42], [5.48, 4.01, 10.42], [8.31, 9.87, 7.05], [0.28, 1.49, 7.8], [6.13, 1.5, 8.43]], "Zr": [[2.02, 9.91, 3.25], [0.77, 5.43, 2.91], [4.94, 9.53, 8.34], [7.67, 2.01, 1.17], [8.41, 4.37, 7.99], [9.38, 10.33, 9.95], [10.6, 4.06, 5.8], [0.55, 7.98, 0.63], [6.94, 7.26, 9.05], [10.0, 7.89, 4.47], [2.75, 5.43, 0.22], [3.09, 6.78, 8.18], [4.0, 1.25, 5.08], [3.89, 4.57, 5.07], [0.24, 3.02, 0.09], [2.11, 10.7, 10.34], [8.23, 8.07, 1.97], [5.69, 10.29, 0.59], [7.05, 5.82, 5.17], [2.88, 3.44, 8.16], [8.77, 5.25, 0.21], [1.83, 9.47, 6.65], [7.48, 2.47, 5.27], [10.26, 7.19, 8.34]]}}, "density": {"method": "The volume that VASP's r²SCAN+rVV10 gave after the learned potential's quench.", "known_error": "It was 4% from the measured density (root mean square) in 45 oxide glasses and dense films.", "g_per_cm3": 6.1}, "thermal_conductivity": {"method": "Calculated by the harmonic theory of Allen and Feldman, in r²SCAN+rVV10 without spin, by our plane-wave PAW DFT code. That relaxed the cell's atoms again at its volume, to 0.003 eV/Å, and found its force constants by perturbation theory, at 500 eV and Γ. They were interpolated to 4×4×4 wavevectors, with the long-ranged forces of the Born charges. A mode's diffusivity sums its couplings to the others by the heat flux, and we gave that sum's delta function a Gaussian's standard deviation of 1.1 meV, which is four spacings of the lower half of the modes. The modes have Bose–Einstein statistics, and the structure is frozen at every temperature. Anharmonicity, the long free paths of sound waves, any electrons' heat and a film's interfaces are left out.", "known_error": "It usually reads low, and it failed its check on films. For about 55 bulk oxide glasses at room temperature, it gave a median 0.8 of the measured value, and 0.65 to 1.1 for eight in ten. About a quarter of those were measured as diffusivities, which we multiplied by our own heat capacities. For 19 oxide and nitride films the median was 0.8 too, but that range was 0.5 to 1.6, and it predicted the changes between one laboratory's films no better than assuming none. In–Zn and In–Ga–Zn oxides read 0.45 to 0.75, and no oxide of Hf or Zr could be checked. Other temperatures are nearly unchecked, and the cold values can be much lower still, as Si₃N₄'s was at 100 K.", "at_300_k_w_per_m_k": 0.926, "along_x_y_and_z_at_300_k_w_per_m_k": [0.914, 0.955, 0.908], "by_temperature_w_per_m_k": {"100 K": 0.445, "150 K": 0.63, "200 K": 0.763, "250 K": 0.858, "300 K": 0.926, "400 K": 1.01, "500 K": 1.06, "600 K": 1.09}}, "dielectric_response": {"method": "Perturbation theory in r²SCAN+rVV10 by our DFT code, on a shifted 2×2×2 mesh, with the ions' part from the harmonic modes at Γ. One soft mode can dominate that part in a cell.", "known_error": "These weren't themselves checked against measurements. In 356 oxide cells both constants were a median 2% above those of a method in VASP, whose static constant erred by about 25% against measured oxides. That one was 1.6 to 1.8 times too high for five of nine films with much La or Zr, and only 0.4 to 0.6 of the four highest measured constants, those of Nb₂O₅, SrTa₂O₆, LaLuO₃ and a bismuth borate.", "electronic_dielectric_constant": 4.53, "static_dielectric_constant": 21.5, "mean_born_charges_e": {"Lu": 3.99, "O": -2.53, "Ta": 5.75, "Zr": 5.23}}, "notes_on_the_results": {"remarks": ["2 of the 6 melts showed Bragg peaks at first, and ended amorphous only when cooled again, faster."]}, "run_times": ["r²SCAN+rVV10 relaxation, perturbation theory with a field and Allen–Feldman sums in our DFT code (99 atoms): 521 s on 16 vCPUs (AMD EPYC)."]}